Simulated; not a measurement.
{"formula": "BaZnGa", "space_group": "C2/m", "property": "Bader charges", "method": {"name": "r²SCAN, with Bader's analysis of the density", "program": "our DFT code", "known_error": "In our tests on over 100 crystals, our DFT code's and VASP's mean charges of an element differed by 0.01 e in the median, and by about 0.3 e at most, in perchlorates, where our DFT code's match a calculation with all the electrons."}, "notes": ["A Bader charge is not an oxidation state: in a salt it's usually smaller, and in an alloy it also counts how the atoms share the space.", "Our own script averages the atoms' charges, and gives any maximum of the density on a bond between two like atoms of a non-metal or metalloid to those atoms.", "Electrons between the atoms, as in an electride, count as an atom's unless the density has a maximum there."], "values": {"mean_charges_e": {"Ba": 1.15, "Zn": -0.49, "Ga": -0.66}, "mean_basin_volumes_Å3": {"Ba": 30.1, "Zn": 25.4, "Ga": 26.1}}, "structure": {"cell": {"a": 11.754, "b": 4.428, "c": 7.94, "beta": 127.93}, "sites": [["Ba", "4i", 0.064, 0, 0.3354], ["Zn", "4i", 0.2804, 0, 0.1599], ["Ga", "4i", 0.3563, 0, 0.9156]], "relaxed_in": "r²SCAN", "starting_structure": "a calculated one from the Alexandria database"}, "ground_state": {"method": "r²SCAN", "program": "our DFT code", "energy_above_hull_meV_per_atom": 31, "magnetic_order": "none"}, "run_times": {"this_property": ["Our DFT code, r²SCAN single point with Bader charges (6 atoms, 576 k-points): 35 s on 4 vCPUs (Intel Xeon)."]}}